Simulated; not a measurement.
{"formula": "In2O3", "space_group": "Ia-3", "property": "a dopant's or impurity's charge states, levels and formation energy", "of": {"defect": "Ge on In's site", "site": ["In", "8a", 0, 0, 0]}, "series": ["Guests on In's site in In2O3 (Ia-3)", "Ge on In's site in different crystals"], "results": {"r²SCAN": {"method": {"name": "r²SCAN supercell at one k-point, searched from several starting structures in PBEsol, corrected for its size, and set against HSE06's band edges, with the energies of the states that are stable or nearly so from a larger supercell of 160 atoms", "program": "VASP 6.6.1 for the supercells and the alignment of the band edges, and our DFT code for the host's permittivities, gap in HSE06 and competing phases, with our own scripts for the search, the relaxations and the size correction", "known_error": "As it's run here, 16 levels of single donors were 0.12 eV from measured ones on average, or 39% of their mean depth. It gave no value for 4 more, which may be the harder ones. The tests of the method as it's run here weren't blind: the calculation, and our rules for which values count, were refined after results on those cases had been seen, though nothing was fitted to them. With earlier builds and no larger supercell, a blind test missed our pass mark on 20 donors, whose depths were 0.15 eV from measured ones on average (75% of the mean depth). Formation energies were checked only for 8 interstitial 3d metals in Si, and were 0.43 eV (16%) from measured ones on average, and mostly too low.", "formation_energies": "They are VASP's, all raised by 0.11 eV, which is our DFT code's difference from it on single points at a charge of +1, each with its own elements. That is because VASP's PAW files here are lighter."}, "values": {"host_band_gap_in_HSE06_eV": 2.6, "stable_charges": [1, 0], "further_charges_may_be_stable": true, "transition_levels": [{"charges": "+1/0", "rests_on": "a hydrogen-like model with r²SCAN's band mass", "above_valence_band_eV": 2.58, "below_conduction_band_eV": 0.03, "kind": "shallow donor"}], "formation_energy_with_fermi_level_at_valence_band_top_eV": {"+1": -2.52, "0": 0.06}, "formation_energy_with_fermi_level_in_mid_gap_eV": -1.22, "growth_for_these_energies": {"favours_the_defect": "most", "chemical_potentials_from_elements_at_0_K_eV": {"Ge": 0.0, "In": -0.51}, "in_equilibrium_with": ["elemental Ge", "solid In₂Ge₂O₇ from the Materials Project"]}}, "bader_charges": {"method": "Bader's partition of r²SCAN's density in our DFT code, on VASP's structures and spins, in units of e. They are usually much smaller than formal charges.", "by_the_cell's_charge": {"+1": {"guest": 2.48, "atom_that_it_replaces": 1.96, "nearest_neighbours": [{"element": "O", "count": 6, "mean_charge": -1.29, "in_the_perfect_crystal": -1.3}]}}}, "second_code": {"method": "Our DFT code repeated the stable states in r²SCAN as single points on VASP's structures and spins, with its own PAW files and its own energies of the elements. It then searched each for a lower electronic state, with the spin free and the atoms held. The structures, the band edges, any change in a larger supercell and any hydrogen-like estimate are taken from the first calculation, so those aren't checked.", "formation_energy_from_the_elements_in_mid_gap": {"VASP_eV": -0.82, "dft_eV": -0.71, "difference_as_percent": 13.1}, "search_by_charge": {"+1": "It found no state more than 0.05 eV lower."}}}, "HSE06": {"method": {"name": "HSE06 supercell at one k-point, with the atoms relaxed from where r²SCAN left them after a search in PBEsol, and corrected for its size, with r²SCAN's changes of energy in a larger supercell of 160 atoms", "program": "Our DFT code, after the semilocal runs in VASP 6.6.1, with our own scripts for the search, the relaxations and the size correction", "known_error": "As it's run here, 19 levels of single donors were 0.10 eV from measured ones on average, or 32% of their mean depth. It gave no value for 1 more, which may be the harder ones. The tests of the method as it's run here weren't blind: the calculation, and our rules for which values count, were refined after results on those cases had been seen, though nothing was fitted to them. With an earlier build of VASP, no larger supercell and the atoms held, a blind test missed our pass mark on 20 donors, whose depths were 0.13 eV from measured ones on average (59% of the mean depth)."}, "values": {"host_band_gap_eV": 2.61, "stable_charges": [1, 0], "further_charges_may_be_stable": true, "transition_levels": [{"charges": "+1/0", "rests_on": "a hydrogen-like model with r²SCAN's band mass", "above_valence_band_eV": 2.58, "below_conduction_band_eV": 0.03, "kind": "shallow donor"}]}}, "DD-RSH-CAM": {"method": {"name": "DD-RSH-CAM supercell at one k-point, with the atoms relaxed from where r²SCAN left them after a search in PBEsol, and corrected for its size, with r²SCAN's changes of energy in a larger supercell of 160 atoms", "program": "Our DFT code, after the semilocal runs in VASP 6.6.1, with our own scripts for the search, the relaxations and the size correction", "known_error": "As it's run here, 20 levels of single donors were 0.15 eV from measured ones on average, or 50% of their mean depth, and mostly too deep. The tests of the method as it's run here weren't blind: the calculation, and our rules for which values count, were refined after results on those cases had been seen, though nothing was fitted to them. With an earlier build of VASP, no larger supercell and the atoms held, a blind test missed our pass mark on 17 donors, whose depths were 0.19 eV from measured ones on average (79% of the mean depth)."}, "values": {"host_band_gap_eV": 3.68, "stable_charges": [1, 0], "further_charges_may_be_stable": true, "transition_levels": [{"charges": "+1/0", "rests_on": "a hydrogen-like model with r²SCAN's band mass", "above_valence_band_eV": 3.65, "below_conduction_band_eV": 0.03, "kind": "shallow donor"}]}}}, "agreement": "The functionals r²SCAN, HSE06 and DD-RSH-CAM agree that this defect can turn positive (a donor level), and that it is stable at a charge of +1 and 0. A level counts here however deep it is, and needn't dope the crystal. Further charges may be stable in each. The one level that can be compared is (+1/0): r²SCAN, HSE06 and DD-RSH-CAM make it shallow by the same hydrogen-like model, and differ by under 1% of the gap. These results aren't independent: the hybrids start from r²SCAN's structures and spins, or from each other's, and try no other charge, and r²SCAN takes HSE06's band edges.", "formation_energy_from_the_elements_in_mid_gap": {"about": "The guest comes from its element at 0 K, and any atom that it replaces returns to its own, so no compound limits their chemical potentials. The Fermi level is in the middle of HSE06's gap, and each method has its own lowest charge there. The elements have r²SCAN's structures and magnetic orders in each method, but for weak moments and moves worth under 0.05 eV, and any change that r²SCAN found in a larger supercell is added in each. Unless it's noted otherwise, the r²SCAN and rev-vdW-DF2 values are VASP's, shifted by our DFT code's difference from it on single points in r²SCAN. The HSE06 value comes from the same code and supercells as its levels, with no dispersion forces. The rev-vdW-DF2 value comes from single points in VASP on r²SCAN's structures and spins, at each charge within 0.5 eV of the lowest in r²SCAN. HSE06's and rev-vdW-DF2's formation energies haven't been checked against measurements.", "r²SCAN": {"program": "VASP, shifted towards our DFT code", "charge": 1, "energy_eV": -0.71}, "HSE06": {"program": "our DFT code", "charge": 1, "energy_eV": -0.91, "by_charge_with_fermi_level_at_valence_band_top_eV": {"+1": -2.21}}, "rev-vdW-DF2": {"program": "VASP, shifted towards our DFT code", "charge": 1, "energy_eV": -1.12}, "agreement": {"on_the_sign": "they agree", "spread_eV": 0.41, "spread_as_percent_of_the_mean_size": 45}}, "explaining_quantities": {"about": "These are for the first supercell, and the charges that came out stable, except those whose energy is only an estimate. Each functional relaxes from the last one's structure, and stops once it's predicted to gain under 8 meV more (16 in r²SCAN, after its first step), so distances may be a few hundredths of an Å off its own minimum, or still the last one's. One k-point can split bonds that should be equal, by as much as 6% for a soft centre in a narrow gap, and so a splitting of that size doesn't show a real distortion. A guest's move off its site may be false too. Orbitals are Kohn–Sham ones at the supercell's one k-point, which misses the band edges, and count from that functional's own valence-band top with no correction for the cell's charge, so they aren't transition levels. The nearest atoms needn't all be bonded.", "host_band_edges_on_r²SCAN's_structure_with_the_mean_potentials_aligned": {"r²SCAN": {"valence_band_top_eV": 0.0, "conduction_band_bottom_eV": 1.66}, "HSE06": {"valence_band_top_eV": -0.75, "conduction_band_bottom_eV": 1.85}}, "host_static_permittivity_in_r²SCAN_principal_values": [10.5, 10.5, 10.5], "r²SCAN": {"moments_and_shares": "within VASP's atomic spheres", "nearest_atoms_of_the_replaced_atom_Å": {"O": [2.18, 2.18, 2.18, 2.18, 2.18, 2.18]}, "by_charge": {"+1": {"nearest_atoms_Å": {"O": [1.96, 1.96, 1.96, 1.96, 1.96, 1.96]}, "guest_off_its_site_Å": 0.0, "largest_move_of_a_host_atom_Å": 0.25, "the_cell's_moment_μB": 0, "highest_filled_orbital": {"eV": -0.09, "percent_on_the_guest": 0}, "lowest_empty_orbital": {"eV": 2.42, "percent_on_the_guest": 2}}}}, "HSE06": {"moments_and_shares": "Hirshfeld's and Voronoi's, in our DFT code", "nearest_atoms_of_the_replaced_atom_Å": {"O": [2.18, 2.18, 2.18, 2.18, 2.18, 2.18]}, "by_charge": {"+1": {"nearest_atoms_Å": {"O": [1.95, 1.95, 1.95, 1.96, 1.96, 1.96]}, "guest_off_its_site_Å": 0.0, "largest_move_of_a_host_atom_Å": 0.25, "the_cell's_moment_μB": 0, "highest_filled_orbital": {"eV": -0.09, "percent_on_the_guest": 0}, "lowest_empty_orbital": {"eV": 3.37, "percent_on_the_guest": 2}}}}, "DD-RSH-CAM": {"moments_and_shares": "Hirshfeld's and Voronoi's, in our DFT code", "nearest_atoms_of_the_replaced_atom_Å": {"O": [2.18, 2.18, 2.18, 2.18, 2.18, 2.18]}, "by_charge": {"+1": {"nearest_atoms_Å": {"O": [1.95, 1.95, 1.95, 1.95, 1.95, 1.95]}, "guest_off_its_site_Å": 0.0, "largest_move_of_a_host_atom_Å": 0.25, "the_cell's_moment_μB": 0, "highest_filled_orbital": {"eV": -0.08, "percent_on_the_guest": 0}, "lowest_empty_orbital": {"eV": 4.48, "percent_on_the_guest": 1}}}}}, "structure": {"host": {"relaxed_in": "r²SCAN", "relaxed_by": "our DFT code", "cell": {"a": 10.157}, "sites": [["In", "8a", 0, 0, 0], ["In", "24d", 0.2839, 0, 0.25], ["O", "48e", 0.0954, 0.1401, 0.6322]], "starting_structure": "a measured one from the Crystallography Open Database"}, "defect_in_r²SCAN": {"supercell_vectors_Å": [[0.0, 0.0, -10.157], [0.0, 10.157, 0.0], [10.157, 0.0, 0.0]], "the_16_nearest_atoms_from_the_guest_by_charge_Å": {"+1": [["O", 1.25, -0.79, 1.28], ["O", -0.79, 1.28, 1.25], ["O", -1.28, -1.25, 0.79], ["O", 1.28, 1.25, -0.79], ["O", 0.79, -1.28, -1.25], ["O", -1.25, 0.79, -1.28], ["In", 0.03, -2.51, 2.16], ["In", 2.16, 0.03, -2.51], ["In", 2.51, -2.16, -0.03], ["In", -2.16, -0.02, 2.51], ["In", -2.51, 2.16, 0.03], ["In", -0.03, 2.51, -2.16], ["In", -2.52, -2.87, -0.03], ["In", -2.87, -0.03, -2.52], ["In", -0.03, -2.52, -2.88], ["In", 2.88, 0.03, 2.53]]}}}, "notes": {"on all the methods": ["Charges from +1 to −1 were calculated, in a supercell of 80 atoms whose images lie 10.2 Å apart. There, at one mean-value k-point, away from Γ, VASP relaxed 26 defect structures with PBEsol, and then, with r²SCAN, the best at each charge that the defect held. A relaxation stops, often at its first step in the second functional, once it is predicted to gain under 4 meV more in the first or 8 meV in the second (16 after its first step), and that gain is counted. One that runs out of steps may have up to 50 meV left. The size correction (after Kumagai and Oba) uses a static permittivity of 10.5. Of the structures in PBEsol, 4 began from random distortions on the reported site, at a charge of +1. Where PBEsol left other forms near the best there, the lowest few were relaxed in r²SCAN too. That stage found no clearly lower state that is counted. Each of two sites of In had its own search through the charges. The numbers here are for the site In1, on which the defect costs least in r²SCAN, to within 0.05 eV, at a charge of +1.", "At a charge of −1 the extra electrons spread widely from each of the search's usual starting structures that settled in PBEsol, whose conduction band lies too low. So three distorted starting structures were relaxed again at a k-point where that band lies 1.64 eV higher. None gave a settled structure with those electrons localised in the gap. A DX centre isn't ruled out.", "The levels on the other site are only for information, and are from r²SCAN's energies in the first supercell, counted from HSE06's valence-band top. On In2 it costs 0.22 eV more in mid-gap, and has (+1/0) shallow, about 0.026 eV from the conduction-band bottom by a hydrogen-like model.", "Only the nearest neighbours are listed, so longer bonds may be left out.", "An element's sites are numbered in the order in which the structure lists them.", "Every value leaves out spin–orbit coupling, which in r²SCAN hardly changes the host's gap.", "The host was relaxed with its symmetry kept. On a coarser k-mesh that both codes took, VASP's gap with the supercell's PAW files differs from our DFT code's in HSE06 by +0.003 eV (+0.1%), and in DD-RSH-CAM by −0.003 eV (−0.1%).", "DD-RSH-CAM's share of exact exchange comes from the electronic permittivity in r²SCAN, and wasn't made self-consistent. Fitted to the screening in the random-phase approximation on r²SCAN's bands, its inverse range is 1.40 Å⁻¹.", "The search can still miss a lower structure. In 91 settled defects of a random sample, twelve further random starting structures at each charge that they held lowered the least energy at some Fermi level by over 0.1 eV in 11, in r²SCAN's first supercell. The median of those falls was 0.4 eV (17% of the gap), and the largest 1.9 eV. Counting unstable charges too, 27 of 424 states fell by over 0.1 eV. This record's values include no such further random structures.", "To scale any error here, 0.1 eV is 3.8% of this crystal's gap in HSE06. The tests and other runs of ours that the methods' notes cite mostly used earlier builds of the programs."], "on r²SCAN": ["Aligned by the mean electrostatic potential, HSE06's valence-band top lies 0.75 eV below r²SCAN's, and its conduction-band bottom 0.19 eV above r²SCAN's, whose gap is 1.66 eV with the supercell's settings. Unless it is said below, a deep level stays put while those edges move, so its depth changes by that edge's shift.", "With r²SCAN, VASP also relaxed the states that are stable or nearly so in a larger supercell, of 160 atoms whose images lie 14.4 Å apart, and corrected them likewise. That changed their energies by −0.04 eV at +1. The results include those changes, while the structures are the first cell's. Any other charge takes the change of the nearest one that was repeated. Counting from the valence-band top, the first cell alone gave (+1/0) shallow, about 0.026 eV from the conduction-band bottom by a hydrogen-like model.", "The level (+1/0) is shallow: no deeper state of its electron was found by a search that began in PBEsol, and a hydrogen-like model with a calculated band mass of 0.21 free-electron masses binds it by roughly 0.026 eV.", "At a charge of +1, it has 6 O at 1.96 Å, where In had 6 O at 2.18 Å.", "O₂ is taken as no richer than at 1000 K and 1 bar, and all else is at 0 K. With the Fermi level less than 2.52 eV above the valence-band top its energy is below zero, so it would form until it had pushed the Fermi level back.", "HSE06 often makes so wide a gap too narrow, by a few tenths of an eV or, in the widest, by over 2 eV, so levels may lie further from one edge or both than is given, and one just inside the true gap may be missed. The edges' error also passes into the formation energies of charged states, and of those with a shallow or localised carrier.", "The chemical potentials rest on energies at 0 K in r²SCAN, by our DFT code, of the elements, the host and any competing phases, each relaxed within its symmetry and searched for lower magnetic states in small cells. Those phases were picked from lists of known and predicted crystals by earlier calculations and learned potentials' estimates, so one may have been missed. Unmeasured cells that seem to be only the host with a little of the guest weren't counted."], "on HSE06": ["Our DFT code then relaxed the perfect cell and two of the defect's structures in HSE06, on the same lattice. The perfect cell's atoms hardly moved. The valence-band top and the gap of 2.61 eV are HSE06's by our DFT code for the crystal's own cell, whose atoms were relaxed likewise, but on a k-mesh and with its symmetry kept. That hardly changed the gap.", "At each structure's end our DFT code searched for a lower electronic state, with the net spin free. The atoms were held in that search, so it can miss a state that is lower only once they have moved. For the states that count it found none more than 0.03 eV lower.", "With r²SCAN, VASP also relaxed the states that are stable or nearly so in a larger supercell, of 160 atoms whose images lie 14.4 Å apart, and corrected them likewise. That changed their energies by −0.04 eV at +1. HSE06 wasn't run in that cell, and its energies at those charges are given the same changes. Any other charge takes the change of the nearest one that was repeated.", "As the Fermi level rises through the gap, the defect's charge goes from +1 to 0. (+1/0) is shallow: no deeper state of its electron was found, and a hydrogen-like model with a calculated band mass of 0.21 free-electron masses binds it by roughly 0.026 eV. No negative state was found to be stable in the gap.", "Counting from the valence-band top, the study from r²SCAN's energies, in the same gap, has (+1/0) shallow, about 0.026 eV from the conduction-band bottom by a hydrogen-like model.", "At a charge of +1, it has 6 O at 1.96 Å, where In had 6 O at 2.18 Å.", "In HSE06 some of the charge is in a band at a charge of 0, so that state is left out.", "The defect's own relaxation in HSE06 gained 0.01 eV at +1.", "These further numbers aren't settled. A state at a charge of 0 isn't counted, since some of the charge is in a band. If it is counted, then by HSE06's own states, at +1 and 0, (+1/0) lies 0.52 eV inside the conduction band. The energy of so spread an electron depends on the cell. At its one k-point, the perfect crystal's lowest empty level lies 0.93 eV above the conduction-band bottom, and the electron gains up to 0.12 eV by exchange with itself.", "A shallow level's depth isn't the hybrid's own, since the model takes the mass and permittivity that the study in r²SCAN used. HSE06 often makes so wide a gap too narrow, by a few tenths of an eV or, in the widest, by over 2 eV, so levels may lie further from one edge or both than is given, and one just inside the true gap may be missed."], "on DD-RSH-CAM": ["Our DFT code then relaxed the perfect cell and two of the defect's structures in DD-RSH-CAM, on the same lattice. The perfect cell's atoms moved by up to 0.01 Å, which gained 0.03 eV, and the defect's structures were given the same moves beforehand. The valence-band top and the gap of 3.68 eV are DD-RSH-CAM's by our DFT code for the crystal's own cell, whose atoms were relaxed likewise, but on a k-mesh and with its symmetry kept. That hardly changed the gap. DD-RSH-CAM's share of exact exchange falls from 100% at short range to 23% at long range, which is the inverse of the crystal's electronic permittivity, and is half way between at 0.3 Å.", "At each structure's end our DFT code searched for a lower electronic state, with the net spin free. The atoms were held in that search, so it can miss a state that is lower only once they have moved. For the states that count it found none more than 0.03 eV lower.", "With r²SCAN, VASP also relaxed the states that are stable or nearly so in a larger supercell, of 160 atoms whose images lie 14.4 Å apart, and corrected them likewise. That changed their energies by −0.04 eV at +1. DD-RSH-CAM wasn't run in that cell, and its energies at those charges are given the same changes. Any other charge takes the change of the nearest one that was repeated.", "As the Fermi level rises through the gap, the defect's charge goes from +1 to 0. (+1/0) is shallow: no deeper state of its electron was found, and a hydrogen-like model with a calculated band mass of 0.21 free-electron masses binds it by roughly 0.026 eV. No negative state was found to be stable in the gap.", "Counting from the valence-band top, the study from r²SCAN's energies, in HSE06's gap of 2.6 eV, has (+1/0) shallow, about 0.026 eV from the conduction-band bottom by a hydrogen-like model.", "At a charge of +1, it has 6 O at 1.95 Å, where In had 6 O at 2.18 Å.", "In DD-RSH-CAM some of the charge is in a band at a charge of 0, so that state is left out.", "The defect's own relaxation in DD-RSH-CAM gained 0.02 eV at +1.", "These further numbers aren't settled. A state at a charge of 0 isn't counted, since some of the charge is in a band. If it is counted, then by DD-RSH-CAM's own states, at +1 and 0, (+1/0) lies 0.27 eV inside the conduction band. The energy of so spread an electron depends on the cell. At its one k-point, the perfect crystal's lowest empty level lies 0.96 eV above the conduction-band bottom, and the electron gains up to 0.41 eV by exchange with itself.", "A shallow level's depth isn't the hybrid's own, since the model takes the mass and permittivity that the study in r²SCAN used. In our tests on oxides of Zn, Cd or main-group metals, DD-RSH-CAM's gap was usually wider than the measured one, in nine of them by 0.7 eV on average. So this gap may be too wide, and levels may lie nearer one edge or both than is given."]}, "run_times": ["HSE06 single point, with a search for lower states, in our DFT code (80 atoms): 14 s on one H100.", "HSE06 relaxation, with a search for lower states, in our DFT code, 3 runs (80 atoms): 13 to 33 s each on one H200.", "HSE06 band edges of the host in our DFT code (40 atoms): 54 s on 16 vCPUs (AMD EPYC).", "HSE06 relaxation of the host's own cell in our DFT code (40 atoms): 105 s on 8 vCPUs (AMD EPYC).", "HSE06 band edges of the host in our DFT code (40 atoms): 225 s on 8 vCPUs (Intel Xeon).", "DD-RSH-CAM single point, with a search for lower states, in our DFT code (80 atoms): 454 s on 8 vCPUs (AMD EPYC).", "DD-RSH-CAM relaxation, with a search for lower states, in our DFT code (80 atoms): 398 s on 8 vCPUs (AMD EPYC).", "DD-RSH-CAM band edges of the host in our DFT code (40 atoms): 102 s on 16 vCPUs (AMD EPYC).", "DD-RSH-CAM relaxation of the host's own cell in our DFT code (40 atoms): 226 s on 8 vCPUs (Intel Xeon).", "DD-RSH-CAM band edges of the host in our DFT code (40 atoms): 318 s on 8 vCPUs (AMD EPYC).", "DD-RSH-CAM relaxation, with a search for lower states, in our DFT code, 2 runs (80 atoms): 31 to 35 s each on one H200.", "HSE06 single point of a reference in our DFT code, 2 runs (1 to 2 atoms): 20 to 26 s each on 8 vCPUs (AMD EPYC).", "r²SCAN single point, with a search for lower states, in our DFT code, 2 runs (80 atoms): 42 to 55 s each on 8 vCPUs (AMD EPYC).", "r²SCAN single point of a reference in our DFT code, 2 runs (1 to 2 atoms): 4 s each on 8 vCPUs (AMD EPYC)."]}